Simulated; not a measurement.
{"formula": "VCrPt2", "space_group": "Cmmm", "property": "altermagnetism and spin splitting", "method": {"name": "r²SCAN", "program": "dft", "known_error": "Its classing of a given order agreed with a second analysis for all 137 antiferromagnets in our tests, so it is as sure as the calculated order and structure."}, "notes": ["In the calculated order, spins are opposed in all of the Cr–Cr pairs at 2.73 Å and in all of the Cr–V pairs at 2.73 Å. The real crystal's pattern can be another.", "The values leave out spin–orbit coupling.", "The remaining notes are on the crystal's structure and ground state.", "r²SCAN puts the magnetic metals Cr, Fe and Co too low in energy beside many of their compounds, so one that has been made can seem unstable, most of all where that element is among its competing phases.", "r²SCAN can give a metal moments that are too large, or that the real one lacks, and can choose the wrong order."], "values": {"is_altermagnet": false, "largest_spin_moment_within_a_sphere_μB": 2.94}, "structure": {"cell": {"a": 5.461, "b": 7.689, "c": 2.73}, "sites": [["V", "2a", 0, 0, 0], ["Cr", "2b", 0.5, 0, 0], ["Pt", "4f", 0.25, 0.25, 0.5]], "relaxed_in": "r²SCAN", "starting_structure": "a calculated one from the Alexandria database"}, "ground_state": {"method": "r²SCAN", "program": "dft", "energy_above_hull_meV_per_atom": 52, "magnetic_order": "antiferromagnetic"}, "notes_on_the_results": {"notes": ["It isn't an altermagnet, since a translation takes one spin's atoms to the other's, which makes the two spins' bands the same at every k-point. None of the orders that were searched is one."]}}